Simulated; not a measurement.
{"formula": "CsGd2Ag3Se5", "space_group": "Cmcm", "property": "phonon spectrum", "method": {"name": "harmonic phonons by finite displacements in r²SCAN+rVV10", "program": "The DFT code for the forces and phonopy 4.13 for the interpolation, with our own scripts for the force constants and sums", "known_error": "In our tests of r²SCAN on magnetic insulators, mostly with a U, the highest optical frequency at Γ, without any longitudinal shift, was typically 1% from the measured one and at worst 35% (17 crystals), and the entropy, which lacks the spins' part, up to 22% too low (4)."}, "notes": ["The force constants are from frozen waves at 8 distinct wavevectors, on a superlattice that is at least 8 Å across.", "Its magnetic state has less symmetry than its space group, as has any distortion that comes with it, which can split modes, and where it makes two kinds of one named point, the softer is listed.", "The LO–TO splitting is from Born charges and ε∞ found by perturbation theory with PBEsol, on the crystal as relaxed in PBEsol, so the longitudinal modes and the highest frequency are less sure than the rest.", "On a superlattice under 10 Å across the displacements may be off by 5% or more, since it has few of the long waves on which they rest.", "The sums over the modes are given whether or not the crystal survives to each temperature, and leave out anharmonicity, thermal expansion and the spins' part.", "An instability between the calculated wavevectors could be missed, as could a weak one to a uniform strain.", "The Debye temperature is that of a Debye spectrum with the same mean frequency, and can lie far from the usual one, which rests on the sound waves.", "The dispersion's lines are in the reciprocal axes of the conventional cell, and run from Γ up to the wave that doubles the primitive cell. A point with * is interpolated, which is least sure for the lowest branches, and can make a real mode imaginary. At ζ = 0 the longitudinal modes have their shift for that direction. On a superlattice under 10 Å across, a low mode with * can be off by half or more, as one was in our test of HfVGe. The moments make some equivalent directions unlike. Each line is only one of those, and its indices don't say which.", "Wavevectors q are in the reciprocal axes of the conventional cell. After ≡ comes the shortest equivalent one.", "The remaining notes are on the crystal's structure and ground state.", "The gap in r²SCAN+rVV10 is typically 20 to 30% too narrow, by our tests.", "r²SCAN+rVV10 can choose the wrong magnetic order, or give one to a crystal that really has none."], "values": {"has_imaginary_modes": false, "highest_frequency_cm-1": 195, "optical_frequencies_at_gamma_cm-1": [29, 30, 34, 36, 44, 48, 48, 49, 51, 56, 58, 59, 60, 61, 62, 64, 65, 65, 65, 66, 67, 72, 76, 76, 79, 79, 82, 82, 95, 96, 99, 106, 108, 121, 121, 122, 122, 133, 136, 142, 145, 145, 147, 150, 154, 154, 155, 155, 158, 158, 159, 161, 163, 164, 169, 169, 173, 174, 183, 184, 185, 186, 190], "frequencies_at_zone_boundary_cm-1": {"q = (0, 0, 1/2)": [17, 17, 17, 17, 32, 32, 42, 42, 44, 44, 51, 51, 57, 57, 59, 59, 60, 60, 64, 64, 65, 65, 66, 66, 73, 73, 79, 79, 80, 80, 92, 92, 96, 96, 108, 108, 121, 121, 122, 122, 136, 136, 146, 146, 148, 148, 152, 152, 157, 157, 158, 158, 159, 159, 164, 164, 167, 167, 174, 174, 183, 183, 186, 186, 192, 192], "q = (1, 0, 0) ≡ (0, 1, 0)": [22, 30, 36, 36, 37, 44, 45, 46, 46, 47, 47, 56, 56, 57, 57, 62, 62, 63, 65, 68, 68, 69, 69, 69, 70, 71, 74, 80, 83, 84, 87, 89, 96, 99, 102, 105, 121, 121, 122, 122, 132, 136, 140, 143, 144, 145, 149, 150, 155, 155, 157, 157, 159, 164, 164, 164, 168, 168, 173, 174, 180, 184, 184, 191, 193, 195], "q = (1, 0, 1/2) ≡ (0, 1, 1/2)": [26, 26, 35, 35, 44, 44, 45, 45, 46, 46, 50, 50, 57, 57, 60, 60, 62, 62, 67, 67, 68, 68, 69, 69, 72, 72, 77, 77, 80, 80, 91, 91, 96, 96, 104, 104, 121, 121, 122, 122, 132, 132, 143, 143, 147, 147, 148, 148, 155, 155, 157, 157, 162, 162, 164, 164, 167, 167, 174, 174, 181, 181, 189, 189, 194, 194], "q = (1/2, 1/2, 0)": [38, 43, 44, 46, 53, 53, 54, 55, 56, 57, 59, 61, 61, 62, 64, 65, 65, 65, 65, 66, 68, 68, 72, 72, 75, 79, 80, 88, 89, 90, 94, 98, 108, 109, 110, 110, 130, 131, 132, 132, 135, 136, 138, 139, 144, 148, 149, 151, 153, 154, 155, 157, 163, 164, 165, 166, 167, 171, 177, 182, 182, 183, 186, 188, 189, 191], "q = (1/2, 1/2, 1/2)": [40, 40, 45, 45, 56, 56, 56, 56, 58, 58, 58, 58, 60, 60, 64, 64, 64, 64, 67, 67, 68, 68, 71, 71, 79, 79, 82, 82, 90, 90, 97, 97, 109, 109, 110, 110, 131, 131, 132, 132, 136, 136, 137, 137, 147, 147, 149, 149, 153, 153, 156, 156, 164, 164, 166, 166, 168, 168, 180, 180, 183, 183, 187, 187, 190, 190]}, "dispersion_cm-1": {"(ζ, 0, 0)": {"ζ = 0": [0, 0, 0, 29, 30, 34, 37, 44, 48, 49, 49, 51, 56, 58, 59, 60, 61, 62, 64, 65, 65, 65, 66, 67, 72, 76, 77, 79, 79, 82, 82, 95, 96, 99, 106, 108, 121, 121, 122, 133, 136, 138, 142, 145, 145, 147, 150, 154, 155, 155, 155, 158, 159, 161, 163, 164, 169, 169, 172, 174, 183, 184, 185, 185, 186, 190], "ζ = 1/2*": [37, 42, 46, 47, 50, 52, 54, 56, 57, 57, 57, 59, 62, 62, 64, 65, 65, 65, 66, 67, 68, 69, 72, 72, 76, 79, 79, 88, 90, 90, 94, 99, 107, 110, 110, 110, 130, 131, 131, 131, 135, 136, 139, 139, 144, 148, 149, 151, 153, 154, 156, 157, 163, 163, 165, 166, 167, 171, 177, 182, 182, 183, 186, 188, 188, 191], "ζ = 1": [22, 30, 36, 36, 37, 44, 45, 46, 46, 47, 47, 56, 56, 57, 57, 62, 62, 63, 65, 68, 68, 69, 69, 69, 70, 71, 74, 80, 83, 84, 87, 89, 96, 99, 102, 105, 121, 121, 122, 122, 132, 136, 140, 143, 144, 145, 149, 150, 155, 155, 157, 157, 159, 164, 164, 164, 168, 168, 173, 174, 180, 184, 184, 191, 193, 195]}, "(0, ζ, 0)": {"ζ = 0": [0, 0, 0, 29, 30, 34, 37, 44, 48, 49, 49, 51, 56, 58, 59, 60, 61, 62, 64, 65, 65, 65, 66, 67, 72, 76, 77, 79, 80, 82, 82, 96, 99, 99, 106, 108, 121, 121, 121, 122, 134, 136, 142, 145, 145, 147, 150, 154, 155, 155, 158, 158, 158, 159, 163, 164, 168, 169, 173, 174, 180, 183, 184, 186, 188, 190], "ζ = 1/2*": [16, 20, 29, 33, 36, 38, 39, 47, 47, 47, 49, 51, 56, 57, 58, 59, 61, 63, 64, 65, 67, 67, 67, 68, 69, 74, 75, 78, 80, 85, 91, 93, 97, 98, 103, 107, 121, 121, 121, 122, 133, 137, 138, 144, 146, 146, 149, 153, 154, 155, 157, 158, 158, 163, 164, 164, 166, 170, 173, 174, 180, 182, 183, 190, 190, 193], "ζ = 1": [22, 30, 36, 36, 37, 44, 45, 46, 46, 47, 47, 56, 56, 57, 57, 62, 62, 63, 65, 68, 68, 69, 69, 69, 70, 71, 74, 80, 83, 84, 87, 89, 96, 99, 102, 105, 121, 121, 122, 122, 132, 136, 140, 143, 144, 145, 149, 150, 155, 155, 157, 157, 159, 164, 164, 164, 168, 168, 173, 174, 180, 184, 184, 191, 193, 195]}, "(0, 0, ζ)": {"ζ = 0": [0, 0, 0, 29, 30, 34, 37, 44, 48, 49, 49, 51, 56, 58, 59, 60, 61, 62, 64, 65, 65, 65, 66, 68, 72, 76, 77, 79, 79, 82, 83, 95, 96, 99, 106, 108, 121, 121, 121, 122, 133, 141, 145, 145, 147, 150, 150, 154, 155, 155, 158, 158, 159, 161, 163, 164, 165, 169, 173, 174, 181, 184, 185, 186, 187, 190], "ζ = 1/4*": [9, 9, 17, 24, 25, 38, 40, 41, 46, 48, 50, 51, 56, 58, 59, 59, 60, 61, 64, 64, 65, 65, 66, 67, 72, 73, 78, 79, 80, 82, 87, 95, 95, 98, 107, 108, 121, 121, 122, 122, 134, 139, 146, 146, 147, 149, 151, 153, 156, 156, 158, 158, 159, 161, 163, 164, 166, 169, 173, 174, 182, 183, 185, 187, 189, 192], "ζ = 1/2": [17, 17, 17, 17, 32, 32, 42, 42, 44, 44, 51, 51, 57, 57, 59, 59, 60, 60, 64, 64, 65, 65, 66, 66, 73, 73, 79, 79, 80, 80, 92, 92, 96, 96, 108, 108, 121, 121, 122, 122, 136, 136, 146, 146, 148, 148, 152, 152, 157, 157, 158, 158, 159, 159, 164, 164, 167, 167, 174, 174, 183, 183, 186, 186, 192, 192]}}, "density_of_states": {"bin_width_cm-1": 10, "percent_of_modes": [0, 0, 1, 3, 6, 11, 12, 8, 5, 5, 4, 0, 5, 5, 7, 7, 7, 5, 8, 1]}, "mean_frequency_cm-1": 108, "mean_frequency_by_element_cm-1": {"Cs": 63, "Ag": 80, "Gd": 98, "Se": 139}, "debye_temperature_of_the_mean_frequency_K": 208, "widest_gap_cm-1": 11, "branch_groups": [{"branches": 36, "range_cm-1": [0, 110], "kinetic_energy_percent": {"Ag": 43, "Gd": 23, "Se": 18, "Cs": 16}}, {"branches": 30, "range_cm-1": [121, 195], "kinetic_energy_percent": {"Se": 79, "Gd": 13}}], "zero_point_energy_meV_per_atom": 20.2, "vibrational_free_energy_meV_per_atom": {"50 K": 19, "100 K": 11, "200 K": -17, "298 K": -58, "600 K": -227, "1000 K": -511}, "vibrational_entropy_J_per_K_mol_atoms": {"50 K": 8.1, "100 K": 19.6, "200 K": 34.9, "298 K": 44.4, "600 K": 61.6, "1000 K": 74.3}, "isochoric_heat_capacity_J_per_K_mol_atoms": {"50 K": 12.6, "100 K": 20.0, "200 K": 23.5, "298 K": 24.3, "600 K": 24.8, "1000 K": 24.9}, "isochoric_specific_heat_at_298_K_J_per_g_K": 0.229, "mean_on_site_force_constant_N_per_m": {"Cs": 33, "Ag": 50, "Gd": 105, "Se": 98}, "rms_displacement_along_one_axis_at_298_K_Å": {"Cs": 0.13, "Ag": 0.136, "Gd": 0.097, "Se": 0.101}, "rms_displacement_along_one_axis_at_0_K_Å": {"Cs": 0.046, "Ag": 0.049, "Gd": 0.037, "Se": 0.043}, "rms_displacement_by_axis_at_298_K_Å": {"Cs": {"a": 0.135, "b": 0.126, "c": 0.13}, "Ag": {"a": 0.135, "b": 0.13, "c": 0.142}, "Gd": {"a": 0.094, "b": 0.105, "c": 0.092}, "Se": {"a": 0.103, "b": 0.102, "c": 0.1}}}, "structure": {"cell": {"a": 4.292, "b": 15.385, "c": 17.515}, "sites": [["Cs", "4c", 0, 0.0611, 0.25], ["Ag", "4c", 0, 0.3437, 0.25], ["Ag", "8f", 0, 0.4174, 0.5396], ["Gd", "8f", 0, 0.1929, 0.5952], ["Se", "4c", 0, 0.7468, 0.25], ["Se", "8f", 0, 0.1797, 0.07], ["Se", "8f", 0, 0.4326, 0.1171]], "relaxed_in": "r²SCAN+rVV10", "starting_structure": "a measured one from the Crystallography Open Database"}, "ground_state": {"method": "r²SCAN+rVV10", "program": "dft", "energy_above_hull_meV_per_atom": 0, "magnetic_order": "antiferromagnetic"}, "notes_on_the_results": {"notes": ["The optical frequencies at Γ are without the shift of the longitudinal modes, which takes none above the highest.", "The zone's boundary is listed only where a wave doubles the cell. The softest mode there has 33% of its kinetic energy on Se, 28% on Ag, 27% on Gd and 11% on Cs, and moves the atoms mostly along a.", "The forces are those of its calculated antiferromagnetic order at 0 K."]}, "run_times": {"this_property": ["r²SCAN+rVV10 single point, 159 runs (spin-polarised): from 2.3 min (44 atoms, 32 k-points) to 11 min (88 atoms, 16 k-points) on 16 vCPUs (AMD EPYC), summing to 17 h.", "PBEsol single point, 2 runs (44 atoms, spin-polarised): 35 s (12 k-points) and 54 s (40 k-points) on 16 vCPUs (AMD EPYC).", "PBEsol relaxation (44 atoms, 12 k-points, spin-polarised, 6 steps): 59 s on 16 vCPUs (AMD EPYC).", "PBEsol single point with band energies, 2 runs (44 atoms, 40 k-points, spin-polarised): 1.7 min (bands at 15 k-points) and 2.2 min (bands at 42 k-points) on 16 vCPUs (AMD EPYC).", "PBEsol DFPT permittivity and Born charges with their ground state (44 atoms, 20 k-points, further k-points of its own for the field's response, spin-polarised): 16 min on 16 vCPUs (AMD EPYC).", "phonopy, phonon spectrum and thermal properties from given force constants (22 atoms): 4 s on 4 vCPUs (AMD EPYC).", "phonopy, phonon density of states from given force constants (22 atoms): 2 s on 4 vCPUs (AMD EPYC).", "phonopy, phonon dispersion from given force constants (22 atoms): 2 s on 4 vCPUs (AMD EPYC).", "Together these used 272 vCPU-hours."]}}